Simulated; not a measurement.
{"formula": "C10H18N2NiO8", "space_group": "P2_1/c", "property": "effective masses", "method": {"name": "r²SCAN+rVV10 without spin–orbit coupling or phonons, as the bare bands' conductivity masses, averaged over each edge's carriers at 300 K", "program": "The DFT code and BoltzTraP2 26.3.1"}, "notes": ["A carrier's mass is the harmonic mean over directions.", "The distance to the next band is the least at one k-point, among the states within 0.1 eV of the edge.", "A density-of-states mass is that of one band with both spins which would hold as many carriers.", "The moments are held in their order, which a real crystal may have lost at 300 K. Another order, even of nearly the same energy, can halve or double a heavy mass.", "Values are capped at 50 mₑ. A heavier mass is only rough, and the interpolation's noise can make it far too light.", "Coordinates of k are in the reciprocal axes of the conventional cell.", "The remaining notes are on the crystal's structure and ground state.", "Without a U, the gap in r²SCAN+rVV10 of a compound with moments on an open d shell can be several times too narrow.", "r²SCAN+rVV10 can choose the wrong magnetic order, or give one to a crystal that really has none."], "caution": "Some of these results are doubtful; see the notes after them.", "values": {"electron_mass_mₑ": 11, "electron_masses_by_direction_mₑ": {"along c": 4.1, "along b": 30, "normal to the bc plane": "over 50"}, "electron_density_of_states_mass_mₑ": 7.2, "effective_density_of_conduction_states_at_300_K_per_cm3": 4.9e+20, "conduction_bottom_at": "zone-boundary point k = (0.5, 0, 0)", "distance_to_the_next_conduction_band_of_its_spin_eV": 0.0, "distance_to_the_conduction_bottom_of_the_other_spin_eV": 0.3, "hole_mass_mₑ": 2.0, "hole_masses_by_direction_mₑ": {"along c": 0.91, "along b": 2.3, "normal to the bc plane": "over 50"}, "hole_density_of_states_mass_mₑ": 2.4, "effective_density_of_valence_states_at_300_K_per_cm3": 9.4e+19, "valence_top_at": "zone-boundary point k = (0.5, 0, 0)", "distance_to_the_next_valence_band_of_its_spin_eV": 0.06, "distance_to_the_valence_top_of_the_other_spin_eV": 0.32}, "structure": {"cell": {"a": 8.247, "b": 11.813, "c": 7.829, "beta": 114.63}, "sites": [["N", "4e", 0.4239, 0.2153, 0.0297], ["H", "4e", 0.1234, 0.6583, 0.7444], ["H", "4e", 0.1155, 0.7037, 0.5513], ["H", "4e", 0.1566, 0.2389, -0.0543], ["H", "4e", 0.3227, 0.1254, 0.4204], ["H", "4e", 0.3119, 0.6835, 0.2869], ["H", "4e", 0.3751, 0.6269, 0.5147], ["H", "4e", 0.4531, 0.562, 0.3585], ["H", "4e", 0.5265, 0.1234, 0.6309], ["H", "4e", 0.4713, 0.6613, 0.0862], ["Ni", "2a", 0, 0, 0], ["C", "4e", 0.0063, 0.0344, 0.3805], ["C", "4e", 0.0327, 0.5788, 0.9657], ["C", "4e", 0.2631, 0.1755, -0.0018], ["C", "4e", 0.4199, 0.6423, 0.4037], ["C", "4e", 0.451, 0.1664, 0.4974], ["O", "4e", 0.0152, 0.0789, 0.2397], ["O", "4e", 0.0735, 0.6739, 0.9246], ["O", "4e", 0.1476, 0.637, 0.6346], ["O", "4e", 0.2344, 0.075, 0.0248]], "relaxed_in": "r²SCAN+rVV10", "starting_structure": "a measured one from the Crystallography Open Database"}, "ground_state": {"method": "r²SCAN+rVV10", "program": "dft", "energy_above_hull_meV_per_atom": 180, "magnetic_order": "ferromagnetic", "kind_of_order_is_decided_in_this_method": false}, "notes_on_the_results": {"notes": ["Electrons, whose edge lies at the zone-boundary point k = (0.5, 0, 0): 4.10 mₑ along c, 29.8 along b and 530 normal to the bc plane, with a harmonic mean of 10.7. Their density-of-states mass, that of one band with both spins which would hold as many carriers as all their valleys do, is 7.22 mₑ. At the edge's own wavevector, the next band of its spin lies 0.05 eV higher. Among the states within 0.1 eV of the edge, that vertical distance falls to zero. The other spin's edge lies about 0.30 eV higher.", "Holes, whose edge lies at the zone-boundary point k = (0.5, 0, 0): 0.91 mₑ along c, 2.30 along b and 3500 normal to the bc plane, with a harmonic mean of 1.95. Their density-of-states mass, that of one band with both spins which would hold as many carriers as all their valleys do, is 2.41 mₑ. At the edge's own wavevector, the next band of its spin lies 0.22 eV lower. Among the states within 0.1 eV of the edge, that vertical distance falls to about 0.06 eV. The other spin's edge lies about 0.32 eV lower.", "The remaining notes are on the crystal's structure and ground state.", "The crystal's relaxation moved far from the starting structure.", "Its volume ends 5% smaller than in the measured structure from which it began. The calculation leaves out thermal and zero-point expansion.", "The magnetic order is undecided, since the lowest states are too close to rank with confidence. The spins lie 7.1 Å or more apart and hardly couple, so they would be paramagnetic at all but the lowest temperatures.", "The gap depends on the order: in r²SCAN+rVV10 and on the same k-points, another state, with opposed spins and no net moment, has a gap that is 0.12 eV wider."], "on_the_method": {"known_error": "We have no test on magnets or on bands as narrow as its electrons', whose masses depend strongly on the functional, and whose real carriers often hop as small polarons."}}, "run_times": {"this_property": ["r²SCAN+rVV10 single point with band energies, 5 runs (78 atoms, 60 k-points, spin-polarised): from 74 s (bands at 32 k-points) to 7.6 min (bands at 320 k-points) on 16 vCPUs (AMD EPYC), summing to 19 min.", "BoltzTraP2, band interpolation and Boltzmann transport (78 atoms, 18 bands, 443 irreducible k-points): 8 s on 4 vCPUs (AMD EPYC).", "Together these used 5.1 vCPU-hours."]}}